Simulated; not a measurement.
{"formula": "Cs2CeHgCl6", "space_group": "Pmmn", "property": "relaxed structure and formation energy", "method": {"name": "r²SCAN+rVV10", "program": "dft", "known_error": "On compounds with a large volume per atom in our tests, it missed measured formation enthalpies by 0.06 eV per atom and volumes by 1.7% on average. Its competing phases and elements may have used any of our builds. Put on one zero, their energies agreed within 0.13 meV per atom in nine of ten, but about one magnetic run in fifty ended in another state."}, "notes": ["A learned potential took the relaxation's first steps, and DFT finished it. No distortion of lower symmetry was looked for, except any that an order of spins or orbitals brings, so the crystal may be unstable against one.", "The values with spin–orbit coupling rest on a further run, with no atom moved. All the others leave it out.", "The hull is built from a list of measured and predicted phases of these elements, in the same method. Most of those were relaxed by a learned potential and then loosely by DFT, which in a few left the potential's cell as it was.", "A label such as Cl1 counts that element's sites, in the structure's order.", "The formation energy is relative to bcc Cs, fcc Ce, solid Hg and Cl₂ molecules.", "Our list of phases has no other structure of this formula, so none was compared."], "caution": "Some of these results are doubtful; see the notes after them.", "values": {"formation_energy_eV_per_atom": -2.076, "energy_above_hull_meV_per_atom": 148, "cohesive_energy_eV_per_atom": 3.53, "band_gap_eV": 0.56, "gap_is_direct": true, "least_direct_gap_eV": 0.56, "density_g_per_cm3": 3.53, "volume_Å3_per_atom": 38.54, "magnetic_order": "none", "formation_energy_with_spin_orbit_eV_per_atom": -2.069, "band_gap_with_spin_orbit_eV": 0.5, "least_direct_gap_with_spin_orbit_eV": 0.5, "dimensions_of_bonding": 3, "is_polar": false, "nearest_neighbours_Å": {"Ce–Cl": 2.61, "Hg–Cl": 3.26, "Cs–Cl": 3.5}, "neighbours": {"Cs": "9 Cl at 3.50 to 3.85 Å", "Ce": "6 Cl (2 at 2.61, 2 at 2.63 and 2 at 2.64 Å) [CeCl₆ octahedron]", "Hg": "6 Cl (2 at 3.26, 2 at 3.31 and 2 at 3.44 Å)", "Cl1": "1 Ce at 2.63 Å, 1 Hg at 3.26 Å and 3 Cs (1 at 3.50 and 2 at 3.71 Å)", "Cl2": "1 Ce at 2.64 Å, 1 Hg at 3.44 Å and 4 Cs (2 at 3.81 and 2 at 3.85 Å)", "Cl3": "1 Ce at 2.61 Å, 1 Hg at 3.31 Å and 2 Cs at 3.63 Å"}, "lowest_mixture_of_other_formulas": [{"formula": "Cs2CeCl5", "space_group": "Pnma", "share_of_atoms": 0.8, "formation_energy_eV_per_atom": -2.596, "structure_is_by_analogy": true}, {"formula": "HgCl", "space_group": "I4/mmm", "share_of_atoms": 0.2, "formation_energy_eV_per_atom": -0.738, "structure_is_from": "the Materials Project"}], "energy_above_that_mixture_meV_per_atom": 148}, "structure": {"origin_choice": 2, "cell": {"a": 7.397, "b": 11.126, "c": 9.367}, "sites": [["Cs", "4e", 0.25, 0.5092, 0.1985], ["Ce", "2a", 0.25, 0.25, 0.8157], ["Hg", "2b", 0.25, 0.75, 0.6733], ["Cl", "4e", 0.25, 0.0136, 0.8255], ["Cl", "4f", 0.0025, 0.25, 0.0184], ["Cl", "4f", 0.5068, 0.25, 0.6239]], "relaxed_in": "r²SCAN+rVV10", "before_relaxation": {"source": "a calculated one from the Alexandria database", "space_group": "Pmmn", "origin_choice": 2, "cell": {"a": 7.678, "b": 11.569, "c": 10.19}, "sites": [["Cs", "4e", 0.25, 0.5225, 0.1762], ["Ce", "2a", 0.25, 0.25, 0.8247], ["Hg", "2b", 0.25, 0.75, 0.657], ["Cl", "4e", 0.25, 0.0214, 0.8312], ["Cl", "4f", 0.0125, 0.25, 0.0136], ["Cl", "4f", 0.5034, 0.25, 0.6522]]}}, "notes_on_the_results": {"notes": ["With a gap as narrow as this crystal's, r²SCAN+rVV10 can put the wrong valley lowest, as it does in Ge.", "Through its 6 Cl, Ce shares corners with 6 Hg. Through its 6 Cl, Hg shares corners with 6 Ce. That count leaves out Cs.", "The crystal's strongest bonds, judged by their lengths, formed layers before its relaxation, and now form a three-dimensional network. A bond that joins them, Hg–Cl, has shortened from 3.68 to 3.31 Å.", "No moments survive from a start with parallel spins.", "The band gap is direct, at the zone-boundary point k = (0.5, 0.5, 0). The conduction bands are as low at the zone-boundary point k = (0, 0, 0.5), to within 0.01 eV. Here k is in the reciprocal axes of the conventional cell.", "At its size, the gap in r²SCAN+rVV10 is typically 20 to 40% too narrow, by our tests, and can be under half the real one."]}, "run_times": {"relaxation_and_ground_state": ["The learned potential PET-MAD, first guess at the structure, which DFT may not use (20 atoms): 21 s on 4 vCPUs (Intel Xeon).", "r²SCAN+rVV10 single point, 2 runs (20 atoms): 29 s (24 k-points) and 43 s (12 k-points, spin-polarised) on 4 vCPUs (Intel Xeon).", "r²SCAN+rVV10 single point (20 atoms, 64 k-points): 17 s on 16 vCPUs (Intel Xeon).", "r²SCAN+rVV10 relaxation, 3 runs (20 atoms): from 13 s (24 k-points, 2 steps) to 47 s (24 k-points, 9 steps) on 16 vCPUs (Intel Xeon), summing to 76 s.", "r²SCAN+rVV10 single point with band energies, 2 runs (20 atoms, 36 k-points): 20 s (bands at 18 k-points) and 42 s (bands at 53 k-points) on 16 vCPUs (Intel Xeon).", "r²SCAN+rVV10+SOC single point with band energies (20 atoms, 24 k-points, bands at 12 k-points): 27 s on 16 vCPUs (Intel Xeon).", "Together these used 55 vCPU-minutes."]}}